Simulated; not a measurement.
{"formula": "K2Na3P3O10", "space_group": "C2/c", "property": "dielectric response", "method": {"name": "r²SCAN perturbation theory, at 0 K", "program": "dft", "known_error": "In our tests against measurements, in r²SCAN, electronic permittivities of main-group and closed-shell compounds were typically 4% too high (65 crystals), and static ones under 20 were 4% off (85, mostly measured at room temperature)."}, "notes": ["The indices and the reflectance, at normal incidence, hold well below the gap and above the vibrations, and the polarisability is by Clausius and Mossotti's relation. A single permittivity is a mean over directions, and the single index and the reflectance follow from the mean electronic permittivity. The principal indices are listed lowest first, and the birefringence is their spread.", "Tensors have x along a and y in the plane of a and b, and a Born tensor is that of the atom at its site's listed position, with a row for each direction of the field. An element's sites are numbered in the structure's order.", "The listed frequencies are harmonic, at Γ and transverse, with each degenerate set given once. Stability away from Γ wasn't calculated.", "The remaining notes are on the crystal's structure and ground state.", "The gap in r²SCAN is typically 20 to 30% too narrow, by our tests."], "values": {"static_permittivity": 6.24, "electronic_permittivity": 2.25, "ionic_permittivity": 4.0, "refractive_index": 1.5, "principal_refractive_indices": [1.489, 1.495, 1.511], "birefringence": 0.022, "reflectance_below_the_gap": 0.04, "electronic_polarisability_Å3_per_formula_unit": 17.8, "static_permittivity_tensor": [[5.63, 0, 0.71], [0, 5.19, 0], [0.71, 0, 7.91]], "electronic_permittivity_tensor": [[2.24, 0, 0.01], [0, 2.22, 0], [0.01, 0, 2.28]], "born_charges_e": [{"site": "K", "mean": 1.16, "tensor": [[1.19, -0.02, -0.02], [-0.01, 1.22, 0.07], [-0.01, 0.04, 1.08]]}, {"site": "Na1", "mean": 1.17, "tensor": [[1.19, 0.01, 0.01], [0, 1.18, -0.03], [-0.01, 0.04, 1.16]]}, {"site": "Na2", "mean": 1.1, "tensor": [[1.18, -0.09, 0], [-0.03, 1.13, -0.06], [-0.01, -0.01, 1.01]]}, {"site": "P1", "mean": 3.12, "tensor": [[2.82, 0, 0], [0, 2.68, 0], [0.14, 0, 3.85]]}, {"site": "P2", "mean": 3.02, "tensor": [[2.9, -0.04, 0.08], [-0.05, 2.84, -0.37], [-0.02, -0.03, 3.34]]}, {"site": "O1", "mean": -1.67, "tensor": [[-0.9, 0.15, -0.21], [0.15, -1.23, 0.38], [-0.24, 0.49, -2.87]]}, {"site": "O2", "mean": -1.47, "tensor": [[-1.92, -0.01, 0.2], [0.01, -1.22, -0.05], [0.36, -0.02, -1.27]]}, {"site": "O3", "mean": -1.35, "tensor": [[-1.58, 0.33, 0.15], [0.38, -1.18, -0.07], [0.16, -0.06, -1.29]]}, {"site": "O4", "mean": -1.46, "tensor": [[-1.4, 0.33, -0.06], [0.32, -1.77, 0.01], [-0.1, 0.13, -1.2]]}, {"site": "O5", "mean": -1.49, "tensor": [[-1.46, 0.34, -0.14], [0.34, -1.72, 0.25], [-0.2, 0.35, -1.29]]}], "infrared_active_frequencies_cm-1": [35, 40, 87, 92, 97, 106, 119, 122, 138, 141, 151, 154, 155, 161, 168, 170, 177, 178, 182, 199, 201, 206, 213, 216, 221, 222, 254, 283, 293, 337, 341, 342, 418, 467, 471, 484, 494, 522, 540, 553, 594, 606, 702, 744, 878, 984, 1007, 1021, 1084, 1141, 1142, 1149, 1152, 1193], "permittivity_that_each_adds": [0.07, 0.03, 0.52, 0.44, 0.01, 0.08, 0.01, 0.14, 0.24, 0.01, 0.03, 0.05, 0.02, 0.21, 0.04, 0.3, 0.03, 0.01, 0.22, 0.01, 0.02, 0.03, 0.17, 0.28, 0.18, 0.04, 0.09, 0.0, 0.0, 0.0, 0.0, 0.01, 0.0, 0.03, 0.07, 0.05, 0.1, 0.0, 0.0, 0.04, 0.0, 0.01, 0.06, 0.02, 0.13, 0.0, 0.0, 0.0, 0.01, 0.05, 0.0, 0.0, 0.06, 0.03], "other_optical_frequencies_cm-1": [45, 50, 56, 58, 74, 87, 89, 97, 100, 124, 127, 143, 146, 147, 148, 166, 169, 175, 179, 182, 182, 203, 211, 222, 244, 290, 332, 339, 345, 421, 469, 478, 490, 525, 528, 541, 558, 590, 611, 722, 743, 966, 984, 1007, 1022, 1084, 1136, 1136, 1144, 1144, 1197], "highest_polar_longitudinal_frequency_cm-1": 1240}, "structure": {"cell": {"a": 9.813, "b": 5.587, "c": 18.608, "beta": 96.16}, "sites": [["K", "8f", 0.0946, 0.2235, 0.5774], ["Na", "4c", 0.25, 0.25, 0], ["Na", "8f", 0.2193, 0.1885, 0.8297], ["P", "4e", 0, 0.4044, 0.25], ["P", "8f", 0.0677, 0.2743, 0.399], ["O", "8f", 0.0457, 0.211, 0.3116], ["O", "8f", 0.0749, 0.2817, 0.0768], ["O", "8f", 0.1218, 0.4562, 0.7308], ["O", "8f", 0.1429, 0.4888, 0.9054], ["O", "8f", 0.1516, 0.062, 0.4288]], "relaxed_in": "r²SCAN", "starting_structure": "a measured one from the Crystallography Open Database"}, "ground_state": {"method": "r²SCAN", "program": "dft", "energy_above_hull_meV_per_atom": 0, "magnetic_order": "none"}, "notes_on_the_results": {"notes": ["Of the 4.00 that the ions add to the mean permittivity, 0.52 comes from the vibration at 87 cm⁻¹ (kinetic energy 53% O, 32% K and 12% P) and 0.44 from that at 92 cm⁻¹ (49% K, 36% O and 11% P). The polar vibrations' mean frequency, weighted by what each adds and taken over inverse squares, is 138 cm⁻¹. That leaves out those under 87 cm⁻¹, which together add only 0.09.", "The lowest optical vibration's kinetic energy is 40% O, 24% K, 18% Na and 18% P, and the highest one's 54% O and 46% P.", "The structure's symmetry forbids piezoelectricity."]}, "run_times": {"this_property": ["r²SCAN DFPT Γ-point phonons, permittivity and Born charges with their ground state (36 atoms, 24 k-points, further k-points of its own for the field's response): 3.3 min on 16 vCPUs (Intel Xeon)."]}}